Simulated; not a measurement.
{"title": "A matched pair for the selective deposition of Mo: Mo(MeCp)(CO)₂(NO), with no inhibitor, on TiN(100) and on Al₂O₃", "precursor": "Mo(MeCp)(CO)₂(NO) [dicarbonyl(methylcyclopentadienyl)(nitrosyl)molybdenum]", "co-reactant": "H₂ [hydrogen]", "series": ["Selective deposition: each precursor, with no inhibitor, on two surfaces. The first is bare TiN(100), and the second is amorphous Al₂O₃ with 7.2 OH per nm²"], "method": "Plane-wave PAW DFT, on periodic slabs. Learned potentials quenched any glass and proposed the poses and paths, and r²SCAN+rVV10 refined the lowest, so it gives the structures, bond lengths and charges. The other functionals' energies are single points on those structures, with hybrids only where the slab has a gap. A lower pose or path may exist, and only a few sorts of first reaction were searched.", "known_errors": "Such calculations failed our test of whether they predict a measured selectivity. A kinetic rule, which we fixed beforehand, turned their energies into a call of growth on one surface, on the other, or with no selectivity. It was right for 22 of 50 published cases (44%), where always saying “no selectivity” is right for 25. Of the 25 selective cases it got 6 and had 3 backwards, and it called 9 of the other 25 selective. Where all the functionals agreed it was right for 19 of 38. On 24 further cases it got 11, as does that same guess. This tests the slabs, the energies and that rule together, and says nothing of any one energy's accuracy. The simpler comparisons of rates that are given here weren't tested themselves, and neither they nor the methods' agreement should be read as a forecast of whether or where a film grows. Each surface is one small, ideal patch, which is taken to stay as it is. A rate is that of the most reactive site that was found, however scarce, so a face with few such sites can seem as reactive as one with many. Steps, grain boundaries, dirt, later reactions, the precursor's decomposition in the gas and the growth of nuclei are left out, so a ratio of first steps' rates isn't a film's selectivity. This method's transition states missed our check against measurements: r²SCAN+rVV10 put 18 of 19, mostly of small molecules on silicon and metals, lower against the gas than experiments do, and was off by 0.38 eV on average (76% of their mean size, or 3.7 decades in a rate at 250 °C), and rev-vdW-DF2 by 0.30 eV (59%). A second check judged r²SCAN+rVV10's mean errors by pass marks that we fixed beforehand. Its measurements are mostly of small molecules, and its desorptions mostly of weakly bound ones, near 200 K. The 55 free-energy barriers to desorption from metals were 22% off, mostly too high, which passes, but is no better than guessing one value for all (rev-vdW-DF2 was 30% off, mostly too low, and misses). Without Au and Ag r²SCAN+rVV10's error is 32%, which would miss. The 31 on bare oxides and graphite were 18% off, which passes (rev-vdW-DF2 was 29% off, and misses). The 20 prefactors of desorption were 1.5 decades off, mostly too high, which only just passes, but is no better than guessing one value for all. The 16 free-energy barriers to a first reaction on metals were 26% off, mostly too low, which misses (rev-vdW-DF2 was 26% off, mostly too low, and misses). The 14 free-energy barriers to a layer's decomposition on metals were 51% off, mostly too high, which misses, and is no better than guessing one value for all (rev-vdW-DF2 was 50% off, and misses). The worst was four times too high, in a perfect layer that left its fragments no free site, and 3 more layers gave no value. The 10 chances that a precursor reacts at a collision were 4.2 decades off, too high in 8, which misses, and is no better than guessing one value for all (rev-vdW-DF2 was 4.0 decades off, too high in 8, and misses). About half of those references are our estimates from the dose that saturates a face, whereas the calculation is for its best site. The 12 chances that H₂ or CH₄ reacts at a collision with a metal were 1.6 decades off, too high in 12, which passes (rev-vdW-DF2 was 1.0 decades off, too high in 10, and passes). The 43 full layers' densities were 27% off, which misses. On metals the outcome was right for 42 of 43 molecules that react on heating, and 18 of 27 that leave whole, which misses. Another 5 of its slowest cases hadn't ended. No rate was checked for a precursor of Mo, Ru or Hf, on a native oxide, or for any precursor on a layer. The Al₂O₃ slab isn't in its lowest form. The values here count from the slab as it was prepared, unless they say otherwise.", "definitions": "Energies are electronic ones, in eV, with no zero-point term. A binding energy, a top and a reaction energy count from the surface and the molecule apart, and are negative where they lie lower. A reaction's top is its highest saddle, or what stands in for one, and its products may lie higher still. Its barrier is that top above the whole molecule's bound state, as it's given. No barrier was searched between that state and the gas or a path's start, so the desorption barrier is taken as the binding's size. A reaction's values are those of the site where its path was followed, and its product may lie lower at another. A table of the fastest reaction's rates takes each method's own fastest at each temperature. A star marks what is bound to the surface, and ·H a molecule or ligand that has taken up a hydrogen.", "rates": {"about": "Rates are by transition-state theory, from each named method's energies on r²SCAN+rVV10's structures, with a value for each temperature. The spread is the range of the methods' logarithms. rev-vdW-DF2 and optB88-vdW are close kin, so their agreement shows little. Gases are ideal, with their translation, rigid rotation, symmetry number and spin. Calculated vibrations are r²SCAN+rVV10's harmonic ones, of the whole molecule and of the surface's light atoms that it engages. A small imaginary one counts as real, and any under 50 cm⁻¹ is raised to that. Estimated vibrations come from a rule of ours, which turns a gas's rigid motions into soft vibrations and is fitted to calculated ones, so their prefactors are only typical ones. On 919 calculated states, most of them outside that fit, it misses the free energy's thermal part by 12% on average (about 13-fold in a rate at 280 °C), and by far more with bulky ligands, so it's shifted to match a like calculated state where there is one. Every site is taken to cover 0.2 nm², to match the calculated one, to ignore its neighbours and to trap each molecule that strikes it while it's empty. Desorption follows from that by detailed balance. “At once” marks a constant over kT/h, about 10¹³ s⁻¹, where this theory fails and no spread is given. A reaction's rate is how fast an unreacted site is converted for good, if that were its only reaction. A product can fall back until its by-product leaves, or until a further step uses it up, which is assumed to take a second. Only the time that a site spends unreacted is counted, so a rate can exceed that step's. An H atom that splits off an arriving molecule on a metal is assumed not to return. The rate includes the wait for a molecule, so it can't exceed the collisions, and methods that all reach that limit may still differ on the barrier. Tunnelling, other conformers and a weakly bound molecule's free gliding are left out, so the spread isn't the whole error. These are single steps on an ideal face, and not rates of growth.", "celsius": [150, 250, 350], "pressures_Pa": {"precursor": 10, "co-reactant": 100}}, "surfaces": {"TiN(100)": {"is": "bare TiN(100)", "work_function_eV": {"r²SCAN+rVV10": 2.79}}, "Al₂O₃": {"is": "amorphous Al₂O₃ with 7.2 OH per nm²", "note": "This is one patch of 1.1 nm² of one glass, whose sites differ from each other and from other patches'.", "slab's_band_edges_from_the_vacuum_eV": {"r²SCAN+rVV10": {"highest_filled": -6.72, "lowest_empty": -2.14}, "HSE06-D3(BJ)": {"highest_filled": -7.6, "lowest_empty": -1.92}}}}, "precursor_on_the_clean_surfaces": {"TiN(100)": {"cell": "1.16 nm², 104 atoms before the gas, 3×3 k-points and 540 eV", "whole_molecule": {"held_by": "1 bond between its N and the face's Ti and 3 bonds between its O and the face's Ti", "shortest_distances_Å": {"its N to the face's Ti": 1.99, "its O to the face's Ti": 2.03}, "its_most_stretched_bond": "N–O, by 11%", "bader_charge_of_the_bound_molecule_e": -1.47, "binding_energy_eV": {"r²SCAN+rVV10": -2.95, "rev-vdW-DF2": -2.28, "optB88-vdW": -2.58, "spread": "0.67 eV (23%)"}, "vibrations": "calculated", "desorption": {"log10_prefactor_per_second_at_250_C": 20.6, "log10_rate_constant_per_second": {"r²SCAN+rVV10": [-14.1, -7.4, -2.9], "rev-vdW-DF2": [-6.1, -0.9, 2.5], "optB88-vdW": [-9.7, -3.9, 0.1], "spread": [8.0, 6.5, 5.4]}}}, "fastest_reaction_by_r²SCAN+rVV10_at_250_C": {"equation": "Mo(MeCp)(CO)₂(NO) → O* + C₈H₇MoNO₂*", "doubts": ["Some of these results are doubtful; see the notes after them."], "sort": "scission of its N–O bond", "lengths_at_its_top_Å": {"N–O, parting": 1.73}, "bader_charge_of_the_gas's_atoms_at_its_end_e": -2.4, "barrier_eV": {"r²SCAN+rVV10": 0.44, "rev-vdW-DF2": 0.52, "optB88-vdW": 0.47, "spread": "0.08 eV (18%)"}, "top_eV": {"r²SCAN+rVV10": -2.51, "rev-vdW-DF2": -1.76, "optB88-vdW": -2.12, "spread": "0.75 eV (30%)"}, "reaction_energy_eV": {"r²SCAN+rVV10": -4.46, "rev-vdW-DF2": -3.53, "optB88-vdW": -3.98, "spread": "0.93 eV (21%)"}, "vibrations": "calculated", "log10_prefactor_per_second_at_250_C": 13.2, "notes_on_the_results": {"doubts": ["Its reaction energy is that of a lower form of the product, to which no way was calculated."]}}, "log10_rate_of_the_fastest_reaction_per_site_per_second": {"r²SCAN+rVV10": [4.2, 4.2, 4.1], "rev-vdW-DF2": [4.2, 4.2, 4.1], "optB88-vdW": [4.2, 4.2, 4.1], "spread": [0.0, 0.0, 0.0]}, "other_reactions": [{"equation": "Mo(MeCp)(CO)₂(NO) → Mo(MeCp)(CO)(NO)* + CO*", "no_result": "DFT followed it, but its top, its product or its rate was unsound, so its values are left out. As calculated it wasn't clearly faster than those that are given, though it might be."}, {"equation": "Mo(MeCp)(CO)₂(NO) → Mo(MeCp)(CO)₂* + NO*", "doubts": ["Some of these results are doubtful; see the notes after them."], "r²SCAN+rVV10": {"reaction_energy_eV": -2.35}, "notes_on_the_results": {"doubts": ["At 250 °C its product mostly falls back.", "Its reaction energy is that of a lower form of the product, to which no way was calculated."]}}]}, "Al₂O₃": {"cell": "1.11 nm², 111 atoms before the gas, 1×1 k-points and 540 eV", "whole_molecule": {"held_by": "1 bond between its O and the face's Al", "shortest_distances_Å": {"its O to the face's Al": 2.09}, "bader_charge_of_the_bound_molecule_e": 0.0, "binding_energy_eV": {"r²SCAN+rVV10": -1.1, "rev-vdW-DF2": -0.94, "optB88-vdW": -1.22, "HSE06-D3(BJ)": -1.19, "ωB97M-V": -1.27, "spread": "0.33 eV (30%)"}, "vibrations": "calculated", "desorption": {"log10_prefactor_per_second_at_250_C": 18.5, "log10_rate_constant_per_second": {"r²SCAN+rVV10": [6.7, 8.9, 10.4], "rev-vdW-DF2": [8.6, 10.5, 11.8], "optB88-vdW": [5.2, 7.7, 9.4], "HSE06-D3(BJ)": [5.6, 8.1, 9.7], "ωB97M-V": [4.6, 7.3, 9.1], "spread": [4.0, 3.2, 2.7]}}}, "fastest_reaction_by_r²SCAN+rVV10_at_250_C": {"equation": "Mo(MeCp)(CO)₂(NO) → Mo(MeCp)(CO)(NO)* + CO", "sort": "loss of its CO to the gas", "lengths_at_its_top_Å": {"Mo–C, parting": 2.54, "Mo–O, forming": 2.17}, "barrier_eV": {"r²SCAN+rVV10": 1.2, "rev-vdW-DF2": 1.28, "optB88-vdW": 1.26, "HSE06-D3(BJ)": 1.31, "ωB97M-V": 1.08, "spread": "0.23 eV (19%)"}, "top_eV": {"r²SCAN+rVV10": 0.1, "rev-vdW-DF2": 0.35, "optB88-vdW": 0.03, "HSE06-D3(BJ)": 0.13, "ωB97M-V": -0.19, "spread": "0.54 eV (540%)"}, "reaction_energy_with_the_by_product_in_the_gas_eV": {"r²SCAN+rVV10": -0.05, "rev-vdW-DF2": 0.16, "optB88-vdW": -0.09, "HSE06-D3(BJ)": -0.17, "ωB97M-V": -0.63, "spread": "0.79 eV"}, "desorption_barrier_of_the_by_product_eV": {"r²SCAN+rVV10": 0.22, "rev-vdW-DF2": 0.19, "optB88-vdW": 0.25, "HSE06-D3(BJ)": 0.21, "ωB97M-V": 0.2, "spread": "0.06 eV (27%)"}, "vibrations": "calculated", "log10_prefactor_per_second_at_250_C": 11.9}, "log10_rate_of_the_fastest_reaction_per_site_per_second": {"r²SCAN+rVV10": [-4.7, -4.3, -3.8], "rev-vdW-DF2": [-6.1, -5.0, -4.5], "optB88-vdW": [-3.6, -2.5, -2.1], "HSE06-D3(BJ)": [-5.0, -4.5, -3.8], "ωB97M-V": [-1.3, -1.5, -1.7], "spread": [4.8, 3.5, 2.8]}, "other_reactions": [{"equation": "O–H* + Mo(MeCp)(CO)₂(NO) → O–Mo(CO)₂(NO)* + MeCpH", "doubts": ["Some of these results are doubtful; see the notes after them."], "r²SCAN+rVV10": {"top_eV": 0.18, "reaction_energy_with_the_by_product_in_the_gas_eV": 0.77, "the_same_with_the_product_settled_to_a_lower_form_which_the_rates_do_not_use_eV": 0.52}, "notes_on_the_results": {"doubts": ["A stretch of its way has no located saddle, and a higher one may lie there.", "Its rate has the by-product leave before the product takes its settled form, which has more bonds to the face. If the two go together, the reaction may last more readily than its rate says, by up to 1.1 decades in r²SCAN+rVV10 at 250 °C.", "On its path the molecule comes near its periodic image, so the values include that contact."]}}]}}, "co_reactant_on_the_clean_surface": {"TiN(100)": {"cell": "1.16 nm², 104 atoms before the gas, 3×3 k-points and 510 eV", "whole_molecule": {"held_by": "no bond or hydrogen bond, going by distances", "shortest_distances_Å": {"its H to the face's Ti": 2.24}, "bader_charge_of_the_bound_molecule_e": -0.02, "binding_energy_eV": {"r²SCAN+rVV10": -0.18, "rev-vdW-DF2": -0.12, "optB88-vdW": -0.13, "spread": "0.06 eV (33%)"}, "vibrations": "calculated", "desorption": {"log10_rate_constant_per_second": {"r²SCAN+rVV10": ["at once", "at once", "at once"], "rev-vdW-DF2": ["at once", "at once", "at once"], "optB88-vdW": ["at once", "at once", "at once"]}}}, "fastest_reaction_by_r²SCAN+rVV10_at_250_C": {"equation": "H₂ → H* + H*, on the face's metal atoms", "doubts": ["Some of these results are doubtful; see the notes after them."], "sort": "scission of its H–H bond on the face's metal atoms", "lengths_at_its_top_Å": {"H–H, parting": 1.4}, "bader_charge_of_the_gas's_atoms_at_its_end_e": -1.01, "barrier_eV": {"r²SCAN+rVV10": 1.18, "rev-vdW-DF2": 1.27, "optB88-vdW": 1.26, "spread": "0.09 eV (8%)"}, "top_eV": {"r²SCAN+rVV10": 1.01, "rev-vdW-DF2": 1.16, "optB88-vdW": 1.13, "spread": "0.15 eV (15%)"}, "reaction_energy_eV": {"r²SCAN+rVV10": 0.34, "rev-vdW-DF2": 0.64, "optB88-vdW": 0.52, "spread": "0.30 eV (88%)"}, "vibrations": "calculated", "log10_prefactor_per_second_at_250_C": 12.2, "notes_on_the_results": {"doubts": ["By r²SCAN+rVV10 at 250 °C its H could return within a second, so its rate holds only if that H is carried off."]}}, "log10_rate_of_the_fastest_reaction_per_site_per_second": {"r²SCAN+rVV10": [-7.3, -5.1, -3.6], "rev-vdW-DF2": [-9.1, -6.6, -4.8], "optB88-vdW": [-8.8, -6.3, -4.6], "spread": [1.8, 1.5, 1.2]}, "other_reactions": [{"equation": "H₂ → H* + H*, with one H going to the face's N", "r²SCAN+rVV10": {"top_eV": 0.68, "reaction_energy_eV": 0.59}, "notes_on_the_results": {"doubts": ["At 250 °C its product mostly falls back."]}}]}}, "co_reactant_on_what_the_precursor_leaves_at_250_C": {"Al₂O₃": {"the_fragment": "It's the product of Mo(MeCp)(CO)₂(NO) → Mo(MeCp)(CO)(NO)* + CO. The fragment is taken as given. By r²SCAN+rVV10 at 250 °C and 10 Pa it forms at 10^-4.3 s⁻¹ for each site. An atom that is called the face's may be the fragment's.", "cell": "1.11 nm², 129 atoms before the gas, 1×1 k-points and 540 eV", "whole_molecule": {"held_by": "no bond or hydrogen bond, going by distances", "shortest_distances_Å": {"its H to the face's Al": 3.09}, "bader_charge_of_the_bound_molecule_e": 0.0, "binding_energy_eV": {"r²SCAN+rVV10": -0.12, "rev-vdW-DF2": -0.11, "optB88-vdW": -0.15, "HSE06-D3(BJ)": -0.13, "ωB97M-V": -0.14, "spread": "0.04 eV (33%)"}, "vibrations": "calculated", "desorption": {"log10_prefactor_per_second_at_250_C": 13.1, "log10_rate_constant_per_second": {"r²SCAN+rVV10": [12.7, 12.8, 12.8], "rev-vdW-DF2": [12.9, 12.9, 12.9], "optB88-vdW": [12.4, 12.5, 12.6], "HSE06-D3(BJ)": [12.6, 12.7, 12.7], "ωB97M-V": [12.5, 12.6, 12.7], "spread": [0.5, 0.4, 0.3]}}}, "fastest_reaction_by_r²SCAN+rVV10_at_250_C": {"equation": "Mo(MeCp)(CO)(NO)* + H₂ → Mo(MeCp)(CO)(NO)(H₂), which leaves the face", "doubts": ["Some of these results are doubtful; see the notes after them."], "sort": "displacement of the whole fragment from the face", "lengths_at_its_top_Å": {"Mo–O, parting": 2.61, "Mo–H, forming": 1.75}, "barrier_eV": {"r²SCAN+rVV10": 0.8, "rev-vdW-DF2": 0.88, "optB88-vdW": 0.92, "HSE06-D3(BJ)": 0.87, "ωB97M-V": 0.95, "spread": "0.15 eV (19%)"}, "top_eV": {"r²SCAN+rVV10": 0.68, "rev-vdW-DF2": 0.77, "optB88-vdW": 0.77, "HSE06-D3(BJ)": 0.74, "ωB97M-V": 0.81, "spread": "0.13 eV (19%)"}, "reaction_energy_with_the_by_product_in_the_gas_eV": {"r²SCAN+rVV10": 1.32, "rev-vdW-DF2": 1.14, "optB88-vdW": 1.41, "HSE06-D3(BJ)": 1.31, "ωB97M-V": 1.5, "spread": "0.36 eV (27%)"}, "desorption_barrier_of_the_by_product_eV": {"r²SCAN+rVV10": 1.15, "rev-vdW-DF2": 0.97, "optB88-vdW": 1.2, "HSE06-D3(BJ)": 1.17, "ωB97M-V": 1.26, "spread": "0.29 eV (25%)"}, "vibrations": "calculated", "log10_prefactor_per_second_at_250_C": 10.1, "notes_on_the_results": {"doubts": ["Another proposed path, which might be lower, came to nothing in DFT.", "A stretch of its way has no located saddle, and a higher one may lie there."]}}, "log10_rate_of_the_fastest_reaction_per_site_per_second": {"r²SCAN+rVV10": [-6.1, -4.3, -3.1], "rev-vdW-DF2": [-7.1, -5.1, -3.8], "optB88-vdW": [-7.2, -5.2, -3.9], "HSE06-D3(BJ)": [-6.8, -4.9, -3.6], "ωB97M-V": [-7.8, -5.6, -4.2], "spread": [1.7, 1.3, 1.1]}, "other_reactions": [{"equation": "Mo(MeCp)(CO)(NO)* + H₂ → MoH(CO)(NO)* + MeCpH", "r²SCAN+rVV10": {"top_eV": 1.33, "reaction_energy_with_the_by_product_in_the_gas_eV": 2.13}, "notes_on_the_results": {"doubts": ["At its path's end the fragment's metal has lost its last bond to the face, which the equation doesn't show."]}}]}}, "comparison": {"about": "These are calculated steps on ideal slabs, and no forecast of whether or where a film grows, even where the methods agree. A rule that we built on such steps called 22 of 50 published cases of selective deposition rightly (44%), where always saying “no selectivity” gets 25. What follows comes from the same states as the rates above. The precursor's uptake is how often an empty site gains it for at least a second. Where the bound molecule stays that long, every collision is assumed to count, less any that a calculated saddle before that state turns back. Otherwise it's the collisions times the chance of its likeliest reaction that leaves its central atom there. It has a range where a product can fall back or carry that atom off, or where the whole molecule, if it ignored its neighbours, would fill most sites but leaves within a second, as the further step that uses that state up takes a second or no time. Where r²SCAN+rVV10 has a by-product leave within that second, its calculated exit is the further step, and gives no range.", "log10_of_the_precursor's_uptake_on_TiN(100)_over_that_on_Al₂O₃": {"r²SCAN+rVV10": [8.9, 8.4, 8.0], "rev-vdW-DF2": [10.3, 9.2, 8.6], "optB88-vdW": [7.7, 6.7, 6.2], "spread": [2.6, 2.5, 2.4]}, "at_250_C": "By r²SCAN+rVV10, on TiN(100) the precursor binds by 3.0 eV and stays, and is assumed to be taken up at every collision, which is an upper limit, as any barrier on its way in is left out. On Al₂O₃ the precursor is taken up by reacting (Mo(MeCp)(CO)₂(NO) → Mo(MeCp)(CO)(NO)* + CO), at about 10^-4 s⁻¹. Its calculated uptake is at least tenfold faster on TiN(100) by all 3 methods."}, "run_times": {"about": "Measured hours of all the calculations that this pair draws on, most of which other records share. A card is a GPU.", "programs": ["dft", "dft", "PET-MAD-S 1.6.0", "simple-dftd3 1.7"], "r²SCAN+rVV10": {"core_hours": 1010.22}, "rev-vdW-DF2": {"core_hours": 59.33}, "optB88-vdW": {"core_hours": 68.71}, "HSE06-D3(BJ)": {"core_hours": 38.81, "card_hours": 0.01}, "ωB97M-V": {"core_hours": 165.81, "card_hours": 0.01}, "searches, and other runs": {"core_hours": 418.66, "card_hours": 0.2}}}